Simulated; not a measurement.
{"formula": "BaB2O4", "space_group": "Pbcn", "property": "spin–orbit splittings at the band edges", "method": {"name": "r²SCAN with spin–orbit coupling", "program": "dft", "known_error": "In our tests on 11 semiconductors with no atom heavier than tellurium, r²SCAN's split-off energies were typically 5% under the measured ones (in Carrier and Wei, arXiv:cond-mat/0403409), while its gaps are usually too narrow, and its spin splittings have had only one test against measurement (Sakano et al., arXiv:1205.3005)."}, "notes": ["The bands, and so the gap, were made self-consistent with spin–orbit coupling, with no atom moved.", "The crystal has an inversion, which with time reversal keeps every level twofold, so no band's spins are split.", "Coordinates of k are in the reciprocal axes of the conventional cell.", "The remaining notes are on the crystal's structure and ground state.", "The gap in r²SCAN is typically 20 to 30% too narrow, by our tests."], "values": {"r²SCAN_gap_without_the_coupling_eV": 5.26, "r²SCAN_gap_with_the_coupling_eV": 5.26, "valence_top_at": "near k = (0, 0.48, 0)", "conduction_bottom_at": "Γ", "valence_spin_splitting_meV": 0, "valence_spin_splitting_coefficient_α_eV_Å": 0, "conduction_spin_splitting_meV": 0, "conduction_spin_splitting_coefficient_α_eV_Å": 0}, "measured": ["Measured on BaB2O4 (β, R3c): band gap 6.2 eV.", "Measured on BaB2O4 (β, R3c): band gap 6.2 eV (single crystal, 298 K, direct).", "Measured on BaB2O4 (β, R3c): band gap 6.43 eV (single crystal, 298 K, direct)."], "structure": {"cell": {"a": 12.502, "b": 4.415, "c": 7.155}, "sites": [["Ba", "4c", 0, 0.24, 0.25], ["B", "8d", 0.1964, 0.3296, 0.6181], ["O", "8d", 0.0962, 0.2404, 0.5898], ["O", "8d", 0.2143, 0.3559, 0.1369]], "relaxed_in": "r²SCAN", "starting_structure": "a guess, made by putting other elements into another crystal's structure, and relaxing or resizing it with learned potentials"}, "ground_state": {"method": "r²SCAN", "program": "dft", "energy_above_hull_meV_per_atom": 18, "magnetic_order": "none"}, "notes_on_the_results": {"notes": ["Without the coupling, neither edge is a threefold level that lies clear of the other bands, so no split-off energy is given.", "The remaining notes are on the crystal's structure and ground state.", "The crystal lies 18 meV per atom above another structure of this formula, one from our own calculations in space group P2_1/c.", "Another structure of this formula, a measured one (COD 2015570) in space group R3c, lies 9 meV per atom below the crystal."]}, "run_times": {"this_property": ["r²SCAN+SOC single point with band energies (28 atoms, 30 k-points, with a search for the band edges over many further k-points): 23 s on 16 vCPUs (AMD EPYC)."]}}